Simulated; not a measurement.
{"formula": "CaHgF5", "space_group": "C2/c", "property": "refractive index and optical absorption", "method": {"name": "r²SCAN by independent particles, moved to HSE06's gap, without excitons, local fields, phonons or spin–orbit coupling", "program": "dft", "known_error": "We have no test on magnets, and in our tests on 54 other crystals with direct gaps over 1.2 eV, it missed the refractive index measured below the gap by 3% on average."}, "notes": ["The onsets share the error of HSE06's gap. We have no test on such magnets, and in our tests on 44 magnetic insulators of 3d metals HSE06 missed the measured gap by 0.7 eV on average.", "The remaining notes are on the crystal's structure and ground state.", "r²SCAN can choose the wrong magnetic order, or give one to a crystal that really has none."], "caution": "Some of these results are doubtful; see the notes after them.", "values": {"refractive_index_at_long_wavelengths": 1.91, "electronic_permittivity": 3.66, "refractive_index_at_589_nm": 1.52, "refractive_index_at_589_nm_by_polarisation": {"along c": 0.82, "perpendicular to the bc plane": 1.05, "along b": 2.28}, "birefringence_at_long_wavelengths": 0.245, "birefringence_at_589_nm": 1.459, "abbe_number": null, "onset_of_direct_absorption_at_1_per_μm_eV": 1.56, "onset_above_band_gap_eV": 0.22, "onset_of_direct_absorption_at_10_per_μm_eV": 1.61, "direct_absorption_at_589_nm_per_μm": 14, "efficiency_of_an_ideal_solar_cell_0.5_μm_thick_by_direct_absorption_percent": 24.6}, "structure": {"cell": {"a": 9.455, "b": 6.867, "c": 8.189, "beta": 115.65}, "sites": [["Ca", "4e", 0, 0.4644, 0.25], ["Hg", "4a", 0, 0, 0], ["F", "4e", 0, 0.1384, 0.25], ["F", "8f", 0.0059, 0.3167, 0.9663], ["F", "8f", 0.2382, 0.0124, 0.6243]], "relaxed_in": "r²SCAN", "starting_structure": "a calculated one from the Alexandria database"}, "ground_state": {"method": "r²SCAN", "program": "dft", "energy_above_hull_meV_per_atom": 84, "magnetic_order": "antiferromagnetic"}, "notes_on_the_results": {"notes": ["Every transition is moved up by 1.01 eV, which makes the least direct gap 1.37 eV, as in HSE06. The band gap in HSE06 is 1.34 eV, and without phonons nothing is absorbed between the two.", "The transition across r²SCAN's least direct gap is forbidden or nearly so: its Kane energy 2|p|²/m is under 0.01 eV. No transition at that point up to 3.0 eV higher has a mean Kane energy of 1 eV.", "The polarisations' onsets lie close together: their spread, from where one reaches 1 per μm to where all do, is 0.04 eV.", "Up to 8 eV, the mean ε₂, smoothed by 0.1 eV, has peaks of 6.8 at 1.9 eV, 2.0 at 3.4 eV, 5.8 at 4.7 eV and 0.74 at 7.2 eV.", "Light of 589 nm lies above the direct gap, so the index there is the real part of a complex one, which we haven't tested and which can change fast with the wavelength. The mean index doesn't rise from 656 nm to 486, where it is 3.05 and 1.31, so it has no Abbe number.", "Sunlight (AM1.5G) offers 35.0 mA/cm² above the band gap of 1.34 eV, of which a film 500 nm thick on a mirror, with no reflection at its front, absorbs 25.8. With only the radiative loss of a perfect absorber with that gap, a film's efficiency would be 24.6%. That is as uncertain as the absorption near the edge.", "The shift exceeds the gap that it corrects, so the strength of the absorption near the edge is uncertain. Where that absorption is strong, the index is uncertain too, even at long wavelengths. In a magnet one shift for all transitions is crude, and those within an ion's own shell, which colour many such crystals, are missing. Its magnetic order, with its orbitals, has less symmetry than the given structure, and so adds to any difference between polarisations. Domains, or warmth, would average that part out. If p, d or f levels of Hg form a band edge, spin–orbit coupling mixes them, which can brighten a weak or forbidden transition, though not one that parity forbids.", "The remaining notes are on the crystal's structure and ground state.", "In r²SCAN, a gap as narrow as this crystal's is often half the real one, or less."]}, "run_times": {"this_property": ["HSE06 single point with band energies (28 atoms, 18 k-points, bands at 8 k-points, spin-polarised): 2.3 min on 16 vCPUs (Intel Xeon).", "r²SCAN single point with independent-particle optics (28 atoms, 192 k-points, 96-point k-mesh for the optics, 246 bands, k·p interpolation between the k-points, spin-polarised): 4.5 min on 16 vCPUs (Intel Xeon).", "r²SCAN single point with independent-particle optics (28 atoms, 192 k-points, 1 k-point for the optics, 53 empty bands, spin-polarised): 3.7 min on 16 vCPUs (Intel Xeon).", "Together these used 2.8 vCPU-hours."]}}